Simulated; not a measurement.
{"formula": "Sr2BiGeSe5", "space_group": "Cmc2_1", "property": "relaxed structure and formation energy", "method": {"name": "r²SCAN+rVV10", "program": "dft"}, "notes": ["A learned potential took the relaxation's first steps, and DFT finished it. No distortion of lower symmetry was looked for, except any that an order of spins or orbitals brings, so the crystal may be unstable against one.", "The values with spin–orbit coupling rest on a further run, with no atom moved. All the others leave it out. In our tests on four compounds of Pb, formation energies lay 0.12 eV per atom below measured enthalpies on average without the coupling, and 0.03 below with it.", "The hull is built from a list of measured and predicted phases of these elements, in the same method. Most of those were relaxed by a learned potential and then loosely by DFT, which in a few left the potential's cell as it was.", "Without spin–orbit coupling, which lowers free atoms of Tl, Pb, Bi and Po, the cohesive energy is too high.", "The states at the Fermi level are averaged over about 0.1 eV.", "A label such as Sr1 counts that element's sites, in the structure's order.", "Our list of phases has no other structure of this formula, so none was compared."], "values": {"formation_energy_eV_per_atom": -1.254, "energy_above_hull_meV_per_atom": 26, "cohesive_energy_eV_per_atom": 3.92, "band_gap_eV": 0.0, "states_at_fermi_level_per_eV_per_atom": 0.05, "unenhanced_sommerfeld_coefficient_mJ_per_K2_per_mol_of_atoms": 0.11, "density_g_per_cm3": 5.67, "volume_Å3_per_atom": 27.72, "magnetic_order": "none", "formation_energy_with_spin_orbit_eV_per_atom": -1.224, "band_gap_with_spin_orbit_eV": 0.0, "states_at_fermi_level_with_spin_orbit_per_eV_per_atom": 0.12, "dimensions_of_bonding": 3, "is_polar": true, "nearest_neighbours_Å": {"Ge–Se": 2.39, "Bi–Se": 2.73, "Sr–Se": 3.16}, "neighbours": {"Sr1": "8 Se at 3.17 to 3.37 Å", "Sr2": "8 Se at 3.16 to 3.65 Å [1 more Se at 4.25 Å]", "Bi": "6 Se at 2.73 to 3.20 Å [BiSe₆ octahedron, uneven bonds, angles 78 to 98°]", "Ge": "4 Se (1 at 2.39, 2 at 2.46 and 1 at 2.48 Å) [GeSe₄, with angles of 96, 106, 108 and 128°]", "Se1": "2 Ge at 2.46 Å (128° apart), 1 Bi at 3.20 Å and 2 Sr at 3.37 and 3.57 Å", "Se2": "2 Bi at 2.92 Å and 3 Sr (1 at 3.18 and 2 at 3.28 Å)", "Se3": "1 Ge at 2.48 Å, 2 Bi at 3.06 Å and 3 Sr (2 at 3.37 and 1 at 3.65 Å)", "Se4": "1 Bi at 2.73 Å and 4 Sr (2 at 3.16 and 2 at 3.17 Å)", "Se5": "1 Ge at 2.39 Å and 4 Sr (2 at 3.17 and 2 at 3.22 Å)"}, "shortest_distances_of_other_pairs_Å": {"Bi–Ge": 3.78, "Sr–Ge": 3.96}, "lowest_mixture_of_other_formulas": [{"formula": "Sr2Ge2Se5", "space_group": "P2_1/c", "share_of_atoms": 0.5, "formation_energy_eV_per_atom": -1.252, "structure_is_from": "the Materials Project"}, {"formula": "Sr4Bi6Se13", "space_group": "P2_1/m", "share_of_atoms": 0.426, "formation_energy_eV_per_atom": -1.122, "structure_is_from": "the Materials Project"}, {"formula": "SrSe", "space_group": "Fm-3m", "share_of_atoms": 0.074, "formation_energy_eV_per_atom": -2.388, "structure_is_from": "the Materials Project"}], "energy_above_that_mixture_meV_per_atom": 26}, "structure": {"cell": {"a": 4.415, "b": 18.163, "c": 12.443}, "sites": [["Sr", "4a", 0, 0.114, 0], ["Sr", "4a", 0, 0.1205, 0.3558], ["Bi", "4a", 0, 0.2059, 0.6532], ["Ge", "4a", 0, 0.449, 0.2526], ["Se", "4a", 0, 0.0301, 0.671], ["Se", "4a", 0, 0.289, 0.9997], ["Se", "4a", 0, 0.3201, 0.3189], ["Se", "4a", 0, 0.3553, 0.677], ["Se", "4a", 0, 0.495, 0.9264]], "relaxed_in": "r²SCAN+rVV10", "before_relaxation": {"source": "a calculated one from the Alexandria database", "space_group": "Cmc2_1", "cell": {"a": 4.424, "b": 18.463, "c": 12.715}, "sites": [["Sr", "4a", 0, 0.115, 0], ["Sr", "4a", 0, 0.1206, 0.3538], ["Bi", "4a", 0, 0.206, 0.6512], ["Ge", "4a", 0, 0.4472, 0.2511], ["Se", "4a", 0, 0.0317, 0.6647], ["Se", "4a", 0, 0.2883, 0.9985], ["Se", "4a", 0, 0.3193, 0.3166], ["Se", "4a", 0, 0.3556, 0.6759], ["Se", "4a", 0, 0.4957, 0.9225]]}}, "notes_on_the_results": {"notes": ["Through its 8 Se, Sr1 shares faces with 3 Sr, edges with 3 Sr, 3 Bi and 2 Ge, and corners with 4 Sr, 3 Bi and 2 Ge. Through its 8 Se, Sr2 shares faces with 3 Sr, edges with 3 Sr, 3 Bi and 2 Ge, and corners with 4 Sr, 3 Bi and 1 Ge. Through its 6 Se, Bi shares edges with 6 Sr, 2 Bi and 2 Ge, and corners with 6 Sr. Through its 4 Se, Ge shares edges with 4 Sr and 2 Bi, and corners with 3 Sr and 2 Ge (Ge–Se–Ge 128°).", "The formation energy is relative to fcc Sr (ferromagnetic in r²SCAN+rVV10, unlike the real metal; the moments lower that metal by about 8 meV per Sr atom), rhombohedral Bi, diamond Ge and trigonal Se.", "No moments survive from a start with parallel spins."], "on_the_method": {"known_error": "On compounds with a large volume per atom in our tests, it missed measured formation enthalpies by 0.06 eV per atom and volumes by 1.7% on average. Its competing phases and elements may have used any of our builds. Put on one zero, their energies agreed within 0.13 meV per atom in nine of ten, but about one magnetic run in fifty ended in another state."}}, "run_times": {"relaxation_and_ground_state": ["The learned potential PET-MAD, first guess at the structure, which DFT may not use (18 atoms): 14 s on 4 vCPUs (Intel Xeon).", "r²SCAN+rVV10 single point (18 atoms, 20 k-points, spin-polarised): 25 s on 4 vCPUs (AMD EPYC).", "r²SCAN+rVV10 single point, 3 runs (18 atoms): from 13 s (80 k-points, light settings) to 23 s (180 k-points) on 16 vCPUs (AMD EPYC), summing to 56 s.", "r²SCAN+rVV10 relaxation (18 atoms, 80 k-points, 7 steps): 30 s on 16 vCPUs (AMD EPYC).", "r²SCAN+rVV10 single point with band energies (18 atoms, 120 k-points, bands at 118 k-points): 50 s on 16 vCPUs (AMD EPYC).", "r²SCAN+rVV10 single point with density of states (18 atoms, 60 k-points, 480-point k-mesh for the density of states): 43 s on 16 vCPUs (AMD EPYC).", "r²SCAN+rVV10+SOC single point with density of states (18 atoms, 60 k-points, 480-point k-mesh for the density of states): 2.2 min on 16 vCPUs (AMD EPYC).", "Together these used 86 vCPU-minutes."]}}